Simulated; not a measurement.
{"formula": "FeUO4", "space_group": "Pca2_1", "property": "effective masses", "method": {"name": "r²SCAN+U without spin–orbit coupling or phonons, as the bare bands' conductivity masses, averaged over each edge's carriers at 300 K", "program": "The DFT code and BoltzTraP2 26.3.1"}, "notes": ["A carrier's mass is the harmonic mean over directions.", "The distance to the next band is the least at one k-point, among the states within 0.1 eV of the edge.", "The moments are held in their order, which a real crystal may have lost at 300 K. Another order, even of nearly the same energy, can halve or double a heavy mass.", "Values are capped at 50 mₑ. A heavier mass is only rough, and the interpolation's noise can make it far too light.", "These masses can depend strongly on the U, and with the same U two codes differed by a quarter in one of our tests. Real carriers in such a crystal may hop as small polarons, which are left out.", "In reality an actinide's 5f bands are much changed by spin–orbit coupling and by correlation, which are left out, so the figures for any edge that is made of them are only a rough guide.", "The remaining notes are on the crystal's structure and ground state.", "A real form can lie above another if it is made at high pressure or temperature. DFT can also misrank two forms, as r²SCAN puts rutile above anatase, and hcp Co above bcc.", "In our tests on oxides, the gap in r²SCAN with a U missed measured ones by 0.5 eV on average, and was about as often too wide as too narrow.", "With spin–orbit coupling a gap in r²SCAN+U is usually too narrow, so it needn't be nearer the real one than the gap without.", "r²SCAN+U can choose the wrong magnetic order, or give one to a crystal that really has none.", "With a U, an order of the d orbitals can distort a crystal far more than it really does."], "caution": "Some of these results are doubtful; see the notes after them.", "values": {"electron_mass_mₑ": "over 50", "electron_masses_by_direction_mₑ": {"along a": "over 50", "along c": "over 50", "along b": "over 50"}, "electron_density_of_states_mass_mₑ": 38, "effective_density_of_conduction_states_at_300_K_per_cm3": 5.8e+21, "distance_to_the_next_conduction_band_of_its_spin_eV": 0.0, "hole_mass_mₑ": 16, "hole_masses_by_direction_mₑ": {"along a": 10, "along c": 12, "along b": "over 50"}, "hole_density_of_states_mass_mₑ": 12, "effective_density_of_valence_states_at_300_K_per_cm3": 9.8e+20, "distance_to_the_next_valence_band_of_its_spin_eV": 0.0}, "structure": {"cell": {"a": 11.923, "b": 4.888, "c": 5.258}, "sites": [["Fe", "4a", 0.1922, 0.2486, 0], ["U", "4a", 0.0759, 0.75, 0.4927], ["O", "4a", 0.0509, 0.4681, 0.8379], ["O", "4a", 0.0578, 0.0291, 0.1477], ["O", "4a", 0.1843, 0.9921, 0.6598], ["O", "4a", 0.1902, 0.4926, 0.3416]], "relaxed_in": "r²SCAN+U (U = 2.5 eV on Fe and 1 eV on uranium)", "starting_structure": "a measured one from the Crystallography Open Database"}, "ground_state": {"method": "r²SCAN+U", "program": "dft", "energy_above_hull_meV_per_atom": 114, "magnetic_order": "antiferromagnetic"}, "notes_on_the_results": {"notes": ["Electrons: 140 mₑ along a, 150 along c and 170 along b, with a harmonic mean of 160. Their density-of-states mass, with all bands and valleys, is 37.8 mₑ. At the edge's own wavevector, the next band of its spin lies 0.02 eV higher. Among the states within 0.1 eV of the edge, that vertical distance falls to zero.", "Holes: 10.5 mₑ along a, 11.7 along c and 770 along b, with a harmonic mean of 16.5. Their density-of-states mass, with all bands and valleys, is 11.5 mₑ. At the edge's own wavevector, the next band of its spin lies 0.09 eV lower. Among the states within 0.1 eV of the edge, that vertical distance falls to zero.", "The gap of these bands, 0.86 eV, is well under HSE06's, 1.54, but HSE06 can overstate the gaps of such compounds, so either may be the nearer.", "The magnetic cell is twice as large as the crystal's primitive cell. That folds the bands, so the next band can be the same one, brought from another wavevector.", "The remaining notes are on the crystal's structure and ground state.", "The crystal's relaxation began in space group Pbcn with 24 atoms in the primitive cell, and didn't keep that symmetry.", "Another structure of this formula, a measured one (COD 1008066) in space group Pbcn, lies 111 meV per atom below the crystal.", "The ground state's band edges weren't searched for again with spin–orbit coupling, so its gap with that may be too wide."], "on_the_method": {"known_error": "We have no test on magnets or on bands as narrow as its electrons' and holes', whose masses depend strongly on the functional and the U, and whose real carriers often hop as small polarons."}}, "run_times": {"this_property": ["r²SCAN+U single point with band energies, 6 runs (48 atoms, 72 k-points, spin-polarised): from 4.8 min (bands at 26 k-points) to 14 min (bands at 160 k-points) on 16 vCPUs (AMD EPYC), summing to 70 min.", "BoltzTraP2, band interpolation and Boltzmann transport (48 atoms, 48 bands, 66 irreducible k-points): 7 s on 4 vCPUs (AMD EPYC).", "Together these used 19 vCPU-hours."]}}